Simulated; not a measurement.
{"formula": "BaSi7N10", "space_group": "Pc", "property": "core-level binding energy in X-ray photoemission", "of": {"line": "Si 2p3/2"}, "method": {"name": "HSE06 without the valence electrons' spin–orbit coupling, with a core electron taken out of one atom in a supercell of 72 atoms, and the valence electrons relaxed (ΔSCF)", "program": "dft", "known_error": "In our tests without moments, this calculation in HSE06 missed 25 measured lines of B to Ti by 0.45 eV on average, mostly on the low side."}, "notes": ["The hole leaves the supercell charged. The DFT code adds 0.53 eV for its periodic images, with the electrons' permittivity of 4.0 to 4.1 that it gives in r²SCAN.", "Counted from the valence band's top, an energy tells as much of that top as of the atom's charge, and a spectrum that is counted from the Fermi level would lie higher.", "The sites of Si are numbered as the structure lists them, and a value without a site is the mean over its atoms.", "The energies are the calculation's own, with no measured line to set their scale. In the supercell, the DFT code's search for a lower state of the electrons was off. Satellites, vibrations and surfaces are left out.", "The remaining notes are on the crystal's structure and ground state.", "The gap in r²SCAN is typically 20 to 30% too narrow, by our tests."], "structure": {"cell": {"a": 6.873, "b": 6.718, "c": 9.626, "beta": 106.22}, "sites": [["Ba", "2a", 0.0003, 0.0947, 0.0009], ["Si", "2a", 0.1103, 0.3759, 0.3648], ["Si", "2a", 0.2932, 0.3655, 0.6798], ["Si", "2a", 0.4202, 0.0269, 0.3442], ["Si", "2a", 0.476, 0.3713, 0.9851], ["Si", "2a", 0.603, 0.0276, 0.6563], ["Si", "2a", 0.6635, 0.3814, 0.2888], ["Si", "2a", 0.8508, 0.3939, 0.5996], ["N", "2a", 0.0718, 0.3885, 0.5407], ["N", "2a", 0.2154, 0.159, 0.3417], ["N", "2a", 0.2559, 0.4156, 0.8487], ["N", "2a", 0.3913, 0.1324, 0.6963], ["N", "2a", 0.4616, 0.4629, 0.1487], ["N", "2a", 0.5137, 0.1171, 0.0003], ["N", "2a", 0.6379, 0.1307, 0.307], ["N", "2a", 0.6744, 0.4996, 0.9486], ["N", "2a", 0.8009, 0.1678, 0.6546], ["N", "2a", 0.881, 0.4223, 0.2352]], "relaxed_in": "r²SCAN", "starting_structure": "a calculated one from the Materials Project"}, "values": {"binding_energy_from_the_valence_band_top_eV": 99.32, "binding_energy_from_the_valence_band_top_by_site_eV": {"Si1": 99.36, "Si2": 99.46, "Si3": 99.09, "Si4": 99.59, "Si5": 99.03, "Si6": 99.36, "Si7": 99.33}, "counted_from": "the valence band's top"}, "ground_state": {"method": "r²SCAN", "program": "dft", "energy_above_hull_meV_per_atom": 0, "magnetic_order": "none"}, "notes_on_the_results": {"notes": ["The same calculation in plain r²SCAN gives a mean of 101.62 eV. Part of that difference is the core's own, and alike in all of the element's crystals."]}, "run_times": {"this_property": ["HSE06 single point (36 atoms, 18 k-points): 44 s on 16 vCPUs (AMD EPYC).", "r²SCAN DFPT permittivity and Born charges with their ground state (36 atoms, 24 k-points, further k-points of its own for the field's response): 26 s on 16 vCPUs (AMD EPYC).", "pydefect, image-charge correction: 2 s on 4 vCPUs (Intel Xeon).", "HSE06 ΔSCF core-level binding energy from a ground state and a spin-polarised core-hole run, 7 runs (72 atoms, 9 k-points): 13 to 33 min each on 32 vCPUs (Intel Xeon), summing to 2.2 h.", "r²SCAN single point (36 atoms, 18 k-points): 20 s on 4 vCPUs (AMD EPYC).", "r²SCAN ΔSCF core-level binding energy from a ground state and a spin-polarised core-hole run, 7 runs (72 atoms, 9 k-points): 58 s to 2.3 min each on 16 vCPUs, summing to 9.6 min.", "Together these used 74 vCPU-hours."]}}